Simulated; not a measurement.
{"formula": "HfO2", "space_group": "Pca2_1", "property": "point defect", "of": {"defect": "H on O's site", "site": ["O", "4a", 0.2321, 0.9611, 0.7499]}, "method": {"name": "HSE06 supercell at one k-point, with the atoms relaxed from where r²SCAN left them after a search in PBEsol, and corrected for its size, with r²SCAN's changes of energy in a larger supercell of 192 atoms", "program": "VASP 6.6.1, with our DFT code for the band gap and the permittivities, and pydefect 0.10.1 for the correction", "known_error": "This sort of defect wasn't checked systematically, but donors' levels deeper than 0.1 eV were 0.3 eV from measured ones on average, and anion vacancies' 0.5 eV; those tests had no larger supercell and no relaxation in the hybrid. This method failed a later check on impurities of many sorts, though it would have passed without the cases in Ge. It missed 11 of 52 measured levels, and we allowed at most a fifth. With each missed one put at a band edge, it was off by 17% of the gap on average, and a guess of mid-gap by 24%. That leaves out 54 more, which it hadn't settled or hadn't been run for. Of the 33 in hosts other than Ge it missed 2, and was off by 9%, against that guess's 24%."}, "notes": ["VASP then relaxed the perfect cell and five of the defect's structures in HSE06, on the same lattice. The perfect cell's atoms moved by up to 0.01 Å, which gained 0.02 eV, and the defect's structures were given the same moves beforehand. The valence-band top is the perfect cell's highest level, moved by r²SCAN's step from its k-point to the true top, and the gap of 6.1 eV is HSE06's by our DFT code. These values leave out spin–orbit coupling, which narrows the ground state's gap by 0.05 eV.", "The study in r²SCAN has these doubts. A charge more negative than −1 would be unusual for this defect, and isn't counted. Its last electrons may be trapped on the host's atoms beside it. Whether a charge more negative than −1 is stable isn't known, since that turns on an energy that this method can't give. The hybrid started only from its structures, so a level beside a charge of −3 isn't settled here either.", "Only the nearest neighbours are listed, so longer bonds may be left out. An element's sites are numbered in the order in which the structure lists them.", "The remaining notes are on the crystal's structure and ground state.", "The gap in r²SCAN is typically 20 to 30% too narrow, by our tests."], "caution": "Some of these results are doubtful; see the notes after them.", "values": {"host_band_gap_eV": 6.08, "stable_charges": [1, -1], "further_charges_may_be_stable": true, "transition_levels": [{"charges": "+1/-1", "above_valence_band_eV": 4.94, "below_conduction_band_eV": 1.14}]}, "structure": {"cell": {"a": 5.247, "b": 5.031, "c": 5.06}, "sites": [["Hf", "4a", 0.0325, 0.233, 0], ["O", "4a", 0.133, 0.43, 0.3602], ["O", "4a", 0.2321, 0.9611, 0.7499]], "relaxed_in": "r²SCAN", "starting_structure": "a calculated one from the Materials Project"}, "ground_state": {"method": "r²SCAN", "program": "our DFT code", "energy_above_hull_meV_per_atom": 20, "magnetic_order": "none"}, "notes_on_the_results": {"notes": ["Charges from +1 to −3 were calculated, in a supercell of 96 atoms whose images lie 10.5 Å apart. There, at one mean-value k-point, away from Γ, VASP relaxed 55 defect structures with PBEsol, and then, with r²SCAN, the best at each charge that the defect held. A relaxation stops, often at its first step in the second functional, once it is predicted to gain under 4 meV more in the first or 8 meV in the second, and that gain is counted. One that runs out of steps may have up to 50 meV left. The size correction (after Kumagai and Oba) uses a static permittivity of 19 to 24 by axis. Each of two sites of O had its own search through the charges. The numbers here are for the site O2, on which the defect costs least in r²SCAN, to within 0.05 eV, at a charge of −1.", "With r²SCAN, VASP also relaxed the states that are stable or nearly so in a larger supercell, of 192 atoms whose images lie 14.3 Å apart, and corrected them likewise. That changed their energies by +0.01 eV at +1, +0.01 eV at 0, +0.01 eV at −1, +0.03 eV at −2 and +0.04 eV at −3. HSE06 wasn't run in that cell, and its energies at those charges are given the same changes.", "As the Fermi level rises through the gap, the defect's charge seems to go from +1 to −1, then −3. (+1/−1) lies 4.94 eV above the valence-band top and 1.14 eV below the conduction-band bottom. It takes more than one electron at once (negative U), and there the charge 0 lies 0.15 eV higher. (−1/−3) isn't settled, and came out 5.61 eV above the valence-band top and 0.47 eV below the conduction-band bottom. It takes more than one electron at once, but there the charge −2 lies 0.07 eV higher, so near that a negative U isn't shown.", "Counting from the valence-band top, the study from r²SCAN's energies, in the same gap, has (+1/−1) at 4.88 eV; (−1/−3) at 5.52 eV. Not all of that study's levels are settled.", "At a charge of +1, it has 3 Hf at 2.09 to 2.29 Å and 4 O at 2.42 to 2.48 Å, where O had 4 Hf at 2.12 to 2.25 Å and 4 O at 2.52 to 2.65 Å. At a charge of −1, it has 3 Hf at 1.94 to 2.07 Å and 4 O at 2.19 to 2.33 Å, where O had 4 Hf at 2.12 to 2.25 Å and 3 O at 2.53 Å, and lies 1.4 Å off the site. At a charge of −3, it has 3 Hf at 1.96 to 2.04 Å and 4 O at 2.20 to 2.33 Å, where O had 4 Hf at 2.12 to 2.25 Å and 3 O at 2.53 Å, and lies 1.5 Å off the site.", "The defect's own relaxation in HSE06 gained 0.01 eV at +1, 0.02 eV at 0, 0.02 eV at −1, 0.02 eV at −2 and 0.03 eV at −3.", "The following capture's numbers are only for information, and aren't settled, since one of its two states isn't counted as stable. At a charge of −1 the defect can capture a hole from the valence-band top, which frees 4.79 eV. The atoms then rearrange, by 3.7 amu^½ Å in mass-weighted distance, and give 1.41 eV to phonons, so the emission peaks at 3.39 eV. Of that relaxation, 0.32 eV is the correction for the cell's size, mostly for the ions' polarisation beyond it. The motion and its forces are only those within the cell. An atom moves by 1.5 Å or more, so that distance is too long if a like site lies nearer. By the forces that set off that motion, the phonons' mean energy is 49 meV, and so the Huang–Rhys factor is 28. That makes the band 0.62 eV wide at half its height in the cold, and 0.72 eV at 300 K. The two states' parabolas cross 2.0 eV up, which is the classical barrier to capture without light. Any error in HSE06's gap passes into these energies. This capture is at the level (0/−1), 4.79 eV above the valence-band top and 1.29 eV below the conduction-band bottom. That isn't among the levels above, since the state at a charge of 0 misses being stable by 0.15 eV where it comes nearest. In that state, with one unpaired electron and 73% of the atoms' spin on three Hf, it has 4 Hf at 2.12 to 2.26 Å and 4 O at 2.41 to 2.59 Å, where O had 4 Hf at 2.12 to 2.25 Å and 4 O at 2.52 to 2.65 Å.", "The levels on the other site are only for information, and are from r²SCAN's energies in the first supercell, counted from HSE06's valence-band top. On O1 it costs 0.14 eV less in mid-gap, and has (+1/−1) at 5.06 eV; (−1/−2) at 5.24 eV; (−2/−3) at 5.38 eV.", "HSE06 often makes so wide a gap too narrow, by a few tenths of an eV or, in the widest, by over 2 eV, so levels may lie further from one edge or both than is given, and one just inside the true gap may be missed.", "The remaining notes are on the crystal's structure and ground state.", "The crystal lies 20 meV per atom above another structure of this formula, a measured one (COD 1528988) in space group P2_1/c."]}, "run_times": {"this_property": ["Our DFT code, r²SCAN single point (12 atoms, 96 k-points): 13 s on 4 vCPUs (AMD EPYC).", "Our DFT code, HSE06 single point with band energies (12 atoms, 36 k-points, bands at 10 k-points): 60 s on 16 vCPUs (AMD EPYC).", "Our DFT code, r²SCAN single point with band energies (12 atoms, 128 k-points, bands at 4 k-points): 17 s on 4 vCPUs (AMD EPYC).", "Our DFT code, r²SCAN DFPT Γ-point phonons, permittivity and Born charges with their ground state (12 atoms, 96 k-points, further k-points of its own for the field's response): 32 s on 16 vCPUs (AMD EPYC).", "pydefect, finite-size charge corrections, 65 runs: 2 to 4 s each on 4 vCPUs, summing to 3.1 min.", "Its runs, timed or not, include those on the perfect crystal, and the semilocal search for the defect's structures."]}}